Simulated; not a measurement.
{"material": "anatase TiO₂ with 2 Y for Ti and 1 W for Ti in 8 formula units, in the lowest arrangement found, stress-free", "wanted": "its permittivity, soft modes and gap, as a capacitor's dielectric", "series": ["anatase TiO₂ with 2 Y for Ti in 8 formula units, made neutral, in the lowest arrangement found, stress-free: what makes it neutral changes", "anatase TiO₂ with 2 M for Ti and 1 W for Ti in 8 formula units, in the lowest arrangement found, stress-free: M changes", "anatase TiO₂ with 2 Y for Ti and 1 M for Ti in 8 formula units, in the lowest arrangement found, stress-free: M changes", "anatase TiO₂ with n times 2 Y for Ti and 1 W for Ti, in the lowest arrangement found, stress-free: the share changes"], "method": "Plane-wave PAW DFT in VASP 6.6.1 (a patched build, r10), at 0 K and without spin, in a neutral periodic cell, Ti₅Y₂WO₁₆. It has a cutoff of 600 eV, mostly the GW potentials, a correction for Pulay stress, and 8 k-points, moved a quarter of a step off Γ. The learned potential PET-MAD relaxed all 6 distinct arrangements of the added and missing atoms. It then searched for distortions from 190 shaken starts, and PBEsol relaxed its lowest 2 minima and went on from the lowest. The arrangements had two searches, of which the second and longer favoured symmetric ones, and replaced the first only if PBEsol put it 3 meV per formula unit lower. As the cell repeats, its added Y and W atoms form endless sheets of sites under 4 Å apart. Each functional relaxed the atoms and the lattice itself, and went on downhill wherever a vibration at Γ was unstable, alone or with a strain, whose stiffness was taken from the learned potential. So only distortions with this cell's period were tried. Force constants are by central differences: along all 69 directions in PBEsol, and along the soft and polar ones (18 in r²SCAN+rVV10 and 26 in the LDA) in the others, with PBEsol's between the rest. Optical permittivities and Born charges are by perturbation theory, which VASP doesn't have for meta-GGAs. So each permittivity that is labelled r²SCAN+rVV10 has that functional's structure and forces, but PBEsol's optical part and Born charges on that structure. For fields of 1 MV/cm, the atoms are relaxed at fixed strain under the field's forces on their zero-field Born charges, with the symmetry that the field leaves. Gaps are on a finer mesh through Γ. A hybrid's is for the r²SCAN+rVV10 structure, as PBEsol's gap there plus the hybrid's change from it on a coarse mesh. The dielectric-dependent hybrid is PBE0 with its share of exact exchange set to 1 over PBEsol's mean optical permittivity there.", "definitions": "Permittivities are relative and at fixed strain, for one domain with classical ions at 0 K, and have no part from moving walls, hopping defects or carriers. a, b and c are the conventional axes of the ideal anatase structure, as this cell deforms them. Where it shears them, values along a, b and c are along the three perpendicular directions that lie nearest to them. A mean is a third of the trace. A numerical range is for every force constant being 0.1 eV/Å² stiffer or softer, and a permittivity is given as over a value where a direction that carries a dipole is too flat to resolve. The permittivity between two fields is the change in electric displacement over the change in field, each applied to the relaxed cell. An axis's soft mode is the lowest transverse vibration that gives at least a tenth of the ions' permittivity along it, or else the one that gives most. Where several give about a tenth, a slight change in the forces can change which that is. A negative frequency is an imaginary one. A polar distortion is one that allows a polarisation which the ions on their ideal sites wouldn't, and may be only a dopant's off-centring. Shifts are from the nearest ideal sites, less the anions' mean shift. Their polarisation has no part from the electrons, and includes that of the atoms that move around a dopant or vacancy, which isn't ferroelectricity. Space groups hold within 0.012 Å, and coordinations are Hoppe's effective ones. A cell's framework is the bonds of the cations on Ti's sites, up to 1.3 times each one's mean length. The cell counts as its phase while it keeps most of the ideal framework's bonds, gains few others, and keeps roughly its shape, so it may be tilted, distorted, or rebuilt around a dopant.", "known_errors": ["Against measurements, where the first method is judged by marks that were set beforehand. In these checks alone, a cell with any polar distortion counts as having a 1/ε of 0, since none of the measured crystals is ferroelectric.", "1/ε of rutile, anatase, SnO₂ and GeO₂ at room temperature, in r²SCAN+rVV10, PBEsol and the LDA: 7 values are off by a mean 27%, 31% and 21%, or with signs −23%, −31% and −19% (mark 20%). That misses.", "1/ε of rutile, titanates and BaZrO₃ under 50 K, in r²SCAN+rVV10, PBEsol and the LDA: 6 values are off by a mean 32%, 49% and 31%, or with signs −27%, −49% and −2.7% (mark 20%). That misses.", "1/ε between undoped oxides or their axes, in r²SCAN+rVV10, PBEsol and the LDA: 20 changes are off by 23%, 24% and 26% of their mean size (mark 50%); the sign is right in 20, 20 and 20 of 20 (mark 80%). That passes. Scored again afterwards, with each polar cell's own permittivity: 20 changes are off by 24%, 26% and 26% of their mean size; the sign is right in 20, 19 and 20 of 20.", "1/ε with doping or alloying, in rutile, perovskites and MgO, where Al in rutile has only a sign, in r²SCAN+rVV10, PBEsol and the LDA: 7 changes are off by 132%, 122% and 136% of their mean size (mark 50%); the sign is right in 8, 5 and 7 of 10 (mark 80%). That misses. Scored again afterwards, with each polar cell's own permittivity: 7 changes are off by 62%, 72% and 63% of their mean size; the sign is right in 8, 6 and 7 of 10.", "SrTiO₃'s permittivity between ±1 MV/cm at room temperature, from a fit that is probably extrapolated, and which of two directions in rutile a field lowers more, in r²SCAN+rVV10, PBEsol and the LDA: 1 value is off by 39%, 54% and 17%, or with signs 39%, 54% and 17% (mark 30%); the sign is right in 1, 1 and 1 of 1 (mark 100%). That misses.", "Undoped oxides' soft modes at room temperature, in r²SCAN+rVV10, PBEsol and the LDA: 11 values are off by a mean 17%, 27% and 15%, or with signs −14%, −27% and −9% (mark 15%). That misses.", "Undoped oxides' lattice constants at room temperature, in r²SCAN+rVV10, PBEsol and the LDA: 12 values are off by a mean 0.2%, 0.3% and 1.2%, or with signs −0.2%, −0.3% and −1.2% (mark 0.5%). That passes.", "Undoped oxides' optical permittivity, which for the first method is PBEsol's on its structure, in r²SCAN+rVV10, PBEsol and the LDA: 7 values are off by a mean 15%, 16% and 15%, or with signs 15%, 16% and 15% (mark 10%). That misses.", "Undoped oxides' gaps, mostly optical ones, in HSE06, the dielectric-dependent hybrid, r²SCAN+rVV10, PBEsol and the LDA: 18 values are off by a mean 8%, 6%, 29%, 42% and 40%, or with signs −2.6%, 3.0%, −29%, −42% and −40% (mark 10%); 11 changes are off by 38%, 20%, 38%, 48% and 43% of their mean size (mark 50%); the sign is right in 10, 11, 10, 9 and 10 of 11 (mark 80%). That passes.", "A ferroelectric cell's permittivity is that of one frozen domain. So a dopant or strain that makes it more polar can lower it here, and yet raise it at room temperature, by bringing the Curie point nearer. No such permittivity has a check against measurements.", "A finer k-mesh moved a soft mode's force constant by up to 0.1 eV/Å² in rutile, anatase and SrTiO₃, which is about 3% of a permittivity of 100, and 30% of one of 1,000. Equivalent axes can differ by as much. Four cases were repeated whole on finer meshes, which moved their gaps by under 1%.", "In the first 63 repeats in Quantum ESPRESSO, with other potentials, PBEsol's 1/ε differed by a median 3%. Soft crystals differed more: KTaO₃'s permittivity was about 330 here and 2,500 there, and BaO's 109 and 75.", "A doped cell is one arrangement, and not an average over them. So the arrangement, and the cell's shape, can decide the sign of a change, and of a trend with the share.", "The learned potential slightly favours polar forms. Of the first 135 cells that were searched again from another seed, two ended lower, by 1 and 4 meV per formula unit. "], "doubts": ["Some of these results are doubtful; see the notes after them."], "static_permittivity_along_a_b_c": {"r²SCAN+rVV10": [31.1, 38.3, 16.8], "PBEsol": [33.9, 39.7, 17.6], "LDA": [28.1, 209, 17.5]}, "mean_static_permittivity": {"r²SCAN+rVV10": 28.7, "PBEsol": 30.4, "LDA": 84.9}, "principal_static_permittivities": {"r²SCAN+rVV10": [15.9, 30.9, 39.3], "PBEsol": [16.7, 33.5, 41.0], "LDA": [15.7, 28.0, 211]}, "optical_permittivity_along_a_b_c": {"PBEsol on the r²SCAN+rVV10 structure": [5.45, 5.66, 4.99], "PBEsol": [5.45, 5.66, 5.0], "LDA": [5.52, 5.84, 5.06]}, "along b (the most polarisable axis in PBEsol)": {"static_permittivity's_numerical_range": {"r²SCAN+rVV10": [37.2, 39.8], "PBEsol": [38.4, 41.5], "LDA": [155, 371]}, "permittivity_between_fields_of_±1_MV_per_cm": {"r²SCAN+rVV10": 92.4, "PBEsol": 95.5, "LDA": 72.4}, "polarisation_gained_in_each_field_uC_per_cm2": {"r²SCAN+rVV10": [2.96, 13.22], "PBEsol": [3.05, 13.68], "LDA": [5.66, 6.98]}, "energy_stored_in_each_field_J_per_cm3": {"r²SCAN+rVV10": [1.44, 3.04], "PBEsol": [1.47, 2.5], "LDA": [2.14, 2.29]}}, "soft_mode_along_a_b_c_per_cm": {"r²SCAN+rVV10": [449, 138, 208], "PBEsol": [436, 132, 128], "LDA": [473, 36, 36]}, "its_share_of_the_ions'_permittivity": {"r²SCAN+rVV10": [0.1, 0.18, 0.13], "PBEsol": [0.14, 0.17, 0.1], "LDA": [0.12, 0.77, 0.12]}, "the_cell's_lowest_and_highest_optical_vibration_per_cm": {"PBEsol": [48, 886]}, "gap_eV": {"r²SCAN+rVV10": 2.82, "PBEsol": 2.46, "LDA": 2.37, "HSE06": 3.96, "dielectric-dependent hybrid": 4.11}, "dielectric-dependent_hybrid's_share_of_exact_exchange": 0.186, "space_group": {"r²SCAN+rVV10": "P1, with a polar distortion", "PBEsol": "P1, with a polar distortion", "LDA": "P1, with a polar distortion"}, "a_b_c_A": {"r²SCAN+rVV10": [3.723, 3.845, 10.589], "PBEsol": [3.72, 3.836, 10.593], "LDA": [3.692, 3.793, 10.502]}, "angles_deg": {"r²SCAN+rVV10": [100.4, 89.6, 93.1], "PBEsol": [100.4, 89.7, 93.1], "LDA": [100.2, 89.8, 93.0]}, "volume_per_formula_unit_A3": {"r²SCAN+rVV10": 37.21, "PBEsol": 37.12, "LDA": 36.14}, "mean_polar_shift_of_Ti_along_a_b_c_A": {"r²SCAN+rVV10": [0.003, -0.117, 0.013], "PBEsol": [0.003, -0.117, 0.01], "LDA": [0.001, -0.143, 0.012]}, "polarisation_of_the_ions'_shifts_by_formal_charges_uC_per_cm2": {"r²SCAN+rVV10": 13.7, "PBEsol": 13.6, "LDA": 11.5}, "what_explains_them_in_r²SCAN+rVV10": {"by_element": {"Ti": {"mean_bond_A": 1.925, "shortest_bond_A": 1.839, "coordination": 5.5, "largest_shift_A": 0.78, "mean_PBEsol_born_charge_along_a_b_c_e": [6.02, 5.93, 4.62]}, "Y": {"mean_bond_A": 2.297, "shortest_bond_A": 2.18, "coordination": 6.6, "largest_shift_A": 0.76, "mean_PBEsol_born_charge_along_a_b_c_e": [4.28, 4.59, 4.55]}, "W": {"mean_bond_A": 1.85, "shortest_bond_A": 1.811, "coordination": 4.9, "largest_shift_A": 0.8, "mean_PBEsol_born_charge_along_a_b_c_e": [4.53, 7.0, 5.56]}, "O": {"largest_shift_A": 1.26, "mean_PBEsol_born_charge_along_a_b_c_e": [-2.7, -2.86, -2.36]}}, "framework's_bonds": {"ideal": 48, "lost": 2, "new": 2}, "valence_edge": {"over_the_mean_potential_at_the_oxygen_cores_eV": 122.35, "elements'_shares": {"O": 0.94}}, "conduction_edge": {"over_the_mean_potential_at_the_oxygen_cores_eV": 125.17, "elements'_shares": {"Ti": 0.93}}}, "changes": {"from": "anatase TiO₂, stress-free", "1000 over the mean static permittivity": {"r²SCAN+rVV10": 13.8, "PBEsol": 13.6, "LDA": -10.6, "methods_agree_on_the_sign": "no"}, "the permittivity between fields of ±1 MV/cm along the most polarisable axis": {"r²SCAN+rVV10": 35.1, "PBEsol": 32.9, "LDA": 19.3, "methods_agree_on_the_sign": "yes"}, "the gap, in eV": {"r²SCAN+rVV10": 0.27, "PBEsol": 0.32, "LDA": 0.26, "HSE06": 0.27, "dielectric-dependent hybrid": 0.61, "methods_agree_on_the_sign": "yes"}}, "wholly_in_r²SCAN+rVV10": {"method": "The same structure and force constants, with r²SCAN+rVV10's own optical permittivity and Born charges, from finite fields on a k-mesh of their own. In tests in PBEsol, such meshes made the optical permittivity 2 to 3% too low.", "static_permittivity_along_a_b_c": [29.6, 36.7, 16.2], "optical_permittivity_along_a_b_c": [4.95, 5.13, 4.6]}, "r²SCAN+rVV10_structure": {"cell_A": [[3.618, 3.722, -0.359], [3.825, -3.929, 0.376], [-0.019, 0.916, -10.55]], "fractional_positions": {"Ti": "0.9129 0.5872 0.4700; 0.2295 0.2639 0.2484; 0.0421 0.9577 0.0127; 0.7268 0.7764 0.2477; 0.5095 0.4935 0.0163", "Y": "0.4069 0.0959 0.5050; 0.3480 0.6509 0.7264", "W": "0.8324 0.1666 0.7852", "O": "0.9472 0.5304 0.2780; 0.1107 0.2980 0.6955; 0.0164 0.9012 0.8214; 0.4687 0.0467 0.2801; 0.2740 0.2275 0.0405; 0.1289 0.3037 0.4259; 0.5989 0.9899 0.6963; 0.9921 0.0099 0.1964; 0.1530 0.7686 0.5587; 0.2904 0.7107 0.9612; 0.6279 0.4468 0.8234; 0.6324 0.4497 0.5608; 0.7691 0.7299 0.0514; 0.7275 0.8524 0.4274; 0.7909 0.2124 0.9682; 0.4638 0.5302 0.2030"}}, "notes_on_the_results": {"doubts": ["The anatase cell is partly rebuilt, since its framework has 2 bonds that the ideal phase lacks.", "In the LDA a vibration that carries a dipole is so soft that the static permittivity along b (the most polarisable axis in PBEsol) is uncertain by more than 20%.", "The functionals differ more than twofold on the static permittivity along b (the most polarisable axis in PBEsol).", "In r²SCAN+rVV10 and PBEsol a field of 1 MV/cm seems to switch the cell to another polarisation or form, which may even lie slightly lower, so the permittivity between the fields includes that jump, and may not be reversible.", "In PBEsol and the LDA the cell is polar, so its permittivity may be a frozen ferroelectric's, and far from that at room temperature."]}, "run_times": ["a search with the learned potential PET-MAD (24 atoms): 118 s on 16 vCPUs (Intel Xeon).", "a search with the learned potential PET-MAD (24 atoms): 218 s on 32 vCPUs (AMD EPYC).", "PBEsol relaxation in VASP, 3 runs (24 atoms): 158 to 276 s each on 16 vCPUs (AMD EPYC, Intel Xeon).", "PBEsol forces on displaced atoms in VASP, 6 runs (24 atoms): 879 to 1,828 s each on 16 vCPUs (AMD EPYC, Intel Xeon).", "r²SCAN+rVV10 relaxation in VASP (24 atoms): 703 s on 16 vCPUs (AMD EPYC).", "PBEsol permittivity and Born charges by perturbation theory in VASP, 2 runs (24 atoms): 705 to 707 s each on 16 vCPUs (AMD EPYC).", "r²SCAN+rVV10 forces on displaced atoms in VASP, 5 runs (24 atoms): 1,058 to 1,245 s each on 16 vCPUs (AMD EPYC).", "r²SCAN+rVV10 relaxation under constant forces in VASP, 4 runs (24 atoms): 349 to 1,295 s each on 16 vCPUs (AMD EPYC, Intel Xeon).", "r²SCAN+rVV10 levels on a fine mesh in VASP (24 atoms): 663 s on 16 vCPUs (AMD EPYC).", "PBEsol relaxation under constant forces in VASP, 2 runs (24 atoms): 262 to 665 s each on 16 vCPUs (AMD EPYC).", "PBEsol levels on a fine mesh in VASP, 2 runs (24 atoms): 268 to 349 s each on 16 vCPUs (AMD EPYC, Intel Xeon).", "LDA relaxation in VASP (24 atoms): 254 s on 16 vCPUs (Intel Xeon).", "LDA forces on displaced atoms in VASP, 5 runs (24 atoms): 155 to 805 s each on 16 vCPUs (AMD EPYC).", "LDA permittivity and Born charges by perturbation theory in VASP (24 atoms): 682 s on 16 vCPUs (AMD EPYC).", "LDA relaxation under constant forces in VASP, 2 runs (24 atoms): 256 to 285 s each on 16 vCPUs (AMD EPYC).", "LDA levels on a fine mesh in VASP (24 atoms): 492 s on 16 vCPUs (AMD EPYC).", "HSE06 single point in VASP (24 atoms): 1,040 s on 32 vCPUs (AMD EPYC).", "dielectric-dependent hybrid single point in VASP (24 atoms): 512 s on 32 vCPUs (Intel Xeon).", "r²SCAN+rVV10 permittivity and Born charges in finite fields in VASP (24 atoms): 3,146 s on 32 vCPUs (AMD EPYC)."]}